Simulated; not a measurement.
{"formula": "SrIn4Ge2", "space_group": "Cmmm", "property": "plasma frequency and Fermi velocity", "method": {"name": "r²SCAN", "program": "The DFT code and BoltzTraP2 26.3.1", "known_error": "In our tests on 28 metals, its plasma frequencies missed the measured ones by 13% in the median and were mostly too high, most of all in the magnets Fe and FeSn, at 1.7 and 2.6 times the measured."}, "notes": ["BoltzTraP2 interpolated the bands from 3715 irreducible k-points. The sums over the Fermi surface are at 300 K, without spin–orbit coupling. The plasma frequency is Drude's, unscreened. All electrons are taken to have one mean free path λ, which isn't calculated. Correlations that make electrons heavier are left out."], "values": {"plasma_frequency_eV": 5.44, "rms_fermi_velocity_1e5_m_per_s": 7.89, "resistivity_times_mean_free_path_1e-16_ohm_m2": 14.0, "lowest_plasma_frequency_eV": 4.93, "highest_plasma_frequency_eV": 6.28, "resistivity_times_mean_free_path_along_best_axis_1e-16_ohm_m2": 10.3, "resistivity_times_mean_free_path_along_worst_axis_1e-16_ohm_m2": 17.4}, "structure": {"cell": {"a": 4.484, "b": 17.926, "c": 4.562}, "sites": [["Sr", "2a", 0, 0, 0], ["In", "4i", 0, 0.3215, 0], ["In", "4j", 0, 0.1776, 0.5], ["Ge", "4j", 0, 0.4312, 0.5]], "relaxed_in": "r²SCAN", "starting_structure": "a calculated one from the Alexandria database"}, "ground_state": {"method": "r²SCAN", "program": "dft", "energy_above_hull_meV_per_atom": 121, "magnetic_order": "none"}, "notes_on_the_results": {"notes": ["The plasma frequency is 6.28 eV along b, 5.00 along a and 4.93 along c, with a root mean square of 5.44. On their own k-mesh, these sums have 0.48 states per eV and atom at the Fermi level.", "The resistivity times λ is 10.3 × 10⁻¹⁶ Ω m² along b, 16.8 along a and 17.4 along c, with a harmonic mean of 14.0."]}, "run_times": {"this_property": ["r²SCAN single point with band energies (7 atoms, 280 k-points, bands at 96 k-points): 17 s on 4 vCPUs (AMD EPYC).", "r²SCAN single point with band energies, 9 runs (7 atoms, 280 k-points): from 8 s (bands at 204 k-points) to 27 s (bands at 1,857 k-points) on 16 vCPUs (AMD EPYC), summing to 2.2 min.", "BoltzTraP2, band interpolation and Boltzmann transport, 4 runs (7 atoms, 6 bands): from 11 s (96 irreducible k-points) to 24 s (1,368 irreducible k-points) on 4 vCPUs (AMD EPYC), summing to 66 s.", "BoltzTraP2, band interpolation and Boltzmann transport (7 atoms, 6 bands, 3,715 irreducible k-points): 43 s on 32 vCPUs (AMD EPYC).", "Together these used 64 vCPU-minutes."]}}